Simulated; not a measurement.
{"formula": "Tl3BSe3", "space_group": "P2_1/m", "property": "point defect", "of": {"defect": "B vacancy"}, "method": {"name": "r²SCAN+rVV10 supercell at one k-point, searched from several starting structures in PBEsol, corrected for its size, and set against HSE06's band edges", "program": "VASP 6.6.1, with our DFT code for the band edges and the permittivity, and pydefect 0.10.1 for the correction"}, "notes": ["Charges from +1 to −3 were calculated, in a supercell of 56 atoms whose images lie 12.2 Å apart. There, at one mean-value k-point, away from Γ, VASP relaxed 25 defect structures with PBEsol, and then, with r²SCAN+rVV10, the best at each charge that the defect held. A relaxation stops, often at its first step in the second functional, once it is predicted to gain under 4 meV more in the first or 8 meV in the second, and that gain is counted. One that runs out of steps may have up to 50 meV left. The size correction (after Kumagai and Oba) uses a static permittivity of 22 to 32 by axis.", "At a charge of −1 or above, the vacancy's holes can bond the anions around it in many ways. So further starting structures brought those anions together, or moved one towards the empty site. The most promising new structures, if any, were also relaxed in r²SCAN+rVV10, and count where it finds them clearly lower. A still lower one isn't ruled out.", "Only the nearest neighbours are listed, so longer bonds may be left out.", "The remaining notes are on the crystal's structure and ground state.", "Without spin–orbit coupling, a narrow gap in r²SCAN+rVV10 of a compound of Sb, Te, Hg or Tl can be too wide as well as too narrow.", "With spin–orbit coupling a gap in r²SCAN+rVV10 is usually too narrow, so it needn't be nearer the real one than the gap without."], "caution": "Some of these results are doubtful; see the notes after them.", "values": {"host_band_gap_eV": 1.23, "stable_charges": [1, -1, -3], "further_charges_may_be_stable": true, "transition_levels": [{"charges": "+1/-1", "above_valence_band_eV": 0.32, "below_conduction_band_eV": 0.91}, {"charges": "-1/-3", "above_valence_band_eV": 0.62, "below_conduction_band_eV": 0.61}], "formation_energy_with_fermi_level_at_valence_band_top_eV": {"+1": 0.47, "-1": 1.11, "-3": 2.36}, "formation_energy_with_fermi_level_in_mid_gap_eV": 0.5, "growth_for_these_energies": {"favours_the_defect": "most", "chemical_potentials_from_elements_at_0_K_eV": {"B": -0.43}, "in_equilibrium_with": ["solid TlSe from the Materials Project"]}, "opposite_growth": {"chemical_potentials_from_elements_at_0_K_eV": {"B": -0.28}, "in_equilibrium_with": ["solid Tl₄B₉Se₉ (structure by analogy)", "solid Tl₂Se (structure by analogy)"], "adds_to_formation_energy_eV": 0.16}}, "structure": {"cell": {"a": 5.546, "b": 10.098, "c": 6.832, "beta": 97.01}, "sites": [["Tl", "2e", 0.1921, 0.25, 0.0201], ["Tl", "4f", 0.2679, 0.5571, 0.6672], ["B", "2e", 0.6071, 0.25, 0.7389], ["Se", "2e", 0.3106, 0.25, 0.5519], ["Se", "4f", 0.2456, 0.5822, 0.1669]], "relaxed_in": "r²SCAN+rVV10", "starting_structure": "a measured one from the Crystallography Open Database"}, "ground_state": {"method": "r²SCAN+rVV10", "program": "our DFT code", "energy_above_hull_meV_per_atom": 0, "magnetic_order": "none"}, "notes_on_the_results": {"notes": ["Aligned by the mean electrostatic potential, HSE06's valence-band top lies 0.10 eV below r²SCAN+rVV10's, and its conduction-band bottom 0.09 eV above r²SCAN+rVV10's, whose gap is 1.05 eV with the supercell's settings. These values leave out spin–orbit coupling, which narrows the ground state's gap by 0.14 eV. Unless it is said below, a deep level stays put while those edges move, so its depth changes by that edge's shift.", "The level (+1/−1) is where those two charges cross, but the charge 0 may be stable between them, since its hole might trap itself in so polar a crystal, and no distortion that would trap it was calculated. The charge of +1 may not be stable at all, since the state at a charge of 0 may lie lower. The level (−1/−3) takes more than one electron at once (negative U), and there the charge −2 lies 0.25 eV higher with its hole self-trapped (and its self-interaction taken out).", "At a charge of −3, one Tl atom nearby moves 1.1 Å towards the site, and then has 5 Se at 3.07 to 3.62 Å and 2 Tl at 3.58 Å. At a charge of −1, its 3 nearest Se (at first 1.96 Å away) move by up to 0.6 Å outwards and 0.3 Å inwards, and two Se have formed a bond of 2.42 Å. At a charge of +1, one Se atom nearby moves 1.4 Å towards the site, and then has 2 Se at 2.38 Å.", "The following capture's numbers are only for information, and aren't settled, since one of its two states is never stable. At a charge of −2 the defect can capture an electron from the conduction-band bottom, which frees 0.86 eV. The atoms then move, by 10.3 amu^½ Å in mass-weighted distance, and give 0.61 eV to phonons, so the emission peaks at 0.24 eV. Of that relaxation, 0.14 eV is the correction for the cell's size, mostly for the ions' polarisation beyond it. The motion and its forces are only those within the cell. By the forces that set off that motion, the phonons' mean energy is 11 meV, and so the Huang–Rhys factor is 55. That makes the band 0.19 eV wide at half its height in the cold, and 0.42 eV at 300 K. The two states' parabolas cross 0.02 eV up, which is the classical barrier to capture without light. Any error in HSE06's gap passes into these energies. This capture is at the level (−2/−3), 0.38 eV above the valence-band top and 0.86 eV below the conduction-band bottom. That isn't among the levels above, since the state at a charge of −2 misses being stable by 0.25 eV where it comes nearest. In that state the hole traps itself. It is shared by two Se, which close from 4.06 to 3.39 Å and hold 34% of its orbital each.", "These further numbers aren't settled. A state at a charge of 0 isn't counted, since this method can't put a further, loosely held hole on the same footing as the trapped first one. If it is counted, then by r²SCAN+rVV10's own states, at +1, 0, −1 and −3, without the trapped one, (0/−1) lies 0.07 eV inside the valence band.", "With the Fermi level at the valence-band top, the formation energy is 1.99 eV at a charge of −2. By these runs that charge is never stable.", "With the Fermi level less than 0.45 eV below the conduction-band bottom its energy is below zero, so it would form until it had pushed the Fermi level back."], "on_the_method": {"known_error": "This sort of defect wasn't checked systematically, but donors' levels deeper than 0.1 eV were 0.4 eV from measured ones on average, and anion vacancies' 0.6 eV; formation energies were 0.5 eV off for Schottky and Frenkel pairs, nearly all in halides, and a like calculation of neutral oxygen vacancies was 0.8 eV off."}}, "run_times": {"this_property": ["Our DFT code, r²SCAN single point (14 atoms, 24 k-points): 13 s on 4 vCPUs (AMD EPYC).", "Our DFT code, r²SCAN single point (14 atoms, 108 k-points): 11 s on 16 vCPUs (AMD EPYC).", "Our DFT code, r²SCAN single point with band energies, 3 runs (14 atoms, 24 k-points): from 10 s (bands at 57 k-points) to 13 s (bands at 78 k-points) on 16 vCPUs (AMD EPYC), summing to 33 s.", "Our DFT code, HSE06 single point with band energies (14 atoms, 40 k-points, bands at 5 k-points): 4.2 min on 16 vCPUs (AMD EPYC).", "Our DFT code, r²SCAN single point with band energies (14 atoms, 72 k-points, bands at 4 k-points): 17 s on 4 vCPUs (AMD EPYC).", "Our DFT code, r²SCAN DFPT Γ-point phonons, permittivity and Born charges with their ground state (14 atoms, 60 k-points, further k-points of its own for the field's response): 2.7 min on 16 vCPUs (AMD EPYC).", "pydefect, finite-size charge corrections, 29 runs: 2 to 5 s each on 4 vCPUs, summing to 78 s.", "Its runs, timed or not, include those on the perfect crystal, and any on an element, but not those behind its hull of competing phases."]}}